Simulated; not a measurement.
{"formula": "Mg4Ag5Sn", "space_group": "P4/mmm", "property": "relaxed structure and formation energy", "method": {"name": "r²SCAN", "program": "dft", "known_error": "On alloys and other crystals with few anions or none in our tests, it missed measured formation enthalpies by 0.05 eV per atom and volumes by 1.5% on average. Its competing phases and elements may have used any of our builds. Put on one zero, their energies agreed within 0.13 meV per atom in nine of ten, but about one magnetic run in fifty ended in another state."}, "notes": ["A learned potential took the relaxation's first steps, and DFT finished it. No distortion of lower symmetry was looked for, except any that an order of spins or orbitals brings, so the crystal may be unstable against one.", "The values with spin–orbit coupling rest on a further run, with no atom moved. All the others leave it out.", "The hull is built from a list of measured and predicted phases of these elements, in the same method. Most of those were relaxed by a learned potential and then loosely by DFT, which in a few left the potential's cell as it was.", "In our tests the cohesive energies of 22 transition metals missed by 0.4 eV per atom on average, and a compound carries its elements' errors in proportion.", "The states at the Fermi level are averaged over about 0.1 eV.", "A label such as Mg1 counts that element's sites, in the structure's order.", "The formation energy is relative to hcp Mg, fcc Ag and grey Sn.", "Our list of phases has no other structure of this formula, so none was compared.", "r²SCAN puts grey tin, the reference for Sn, about 0.1 eV per atom too far below white tin, the metal (against the real difference in Mehl et al., arXiv:2010.07168). So a metal's formation energy can be about 0.1 eV too high for each Sn atom, as our fit to measured intermetallics also finds, with a wide scatter. That changes its energy above the hull only where elemental Sn is a competing phase."], "structure": {"cell": {"a": 3.373, "c": 16.438}, "sites": [["Mg", "2g", 0, 0, 0.0971], ["Mg", "2g", 0, 0, 0.2912], ["Ag", "1c", 0.5, 0.5, 0], ["Ag", "2h", 0.5, 0.5, 0.1969], ["Ag", "2h", 0.5, 0.5, 0.386], ["Sn", "1b", 0, 0, 0.5]], "relaxed_in": "r²SCAN", "before_relaxation": {"source": "a calculated one from the Alexandria database", "space_group": "P4/mmm", "cell": {"a": 3.449, "c": 16.133}, "sites": [["Mg", "2g", 0, 0, 0.0977], ["Mg", "2g", 0, 0, 0.2923], ["Ag", "1c", 0.5, 0.5, 0], ["Ag", "2h", 0.5, 0.5, 0.1973], ["Ag", "2h", 0.5, 0.5, 0.3877], ["Sn", "1b", 0, 0, 0.5]]}}, "values": {"formation_energy_eV_per_atom": -0.139, "energy_above_hull_meV_per_atom": 38, "cohesive_energy_eV_per_atom": 2.58, "band_gap_eV": 0.0, "states_at_fermi_level_per_eV_per_atom": 0.25, "unenhanced_sommerfeld_coefficient_mJ_per_K2_per_mol_of_atoms": 0.59, "density_g_per_cm3": 6.7, "volume_Å3_per_atom": 18.71, "magnetic_order": "none", "formation_energy_with_spin_orbit_eV_per_atom": -0.139, "band_gap_with_spin_orbit_eV": 0.0, "states_at_fermi_level_with_spin_orbit_per_eV_per_atom": 0.25, "dimensions_of_bonding": 3, "is_polar": false, "nearest_neighbours_Å": {"Mg–Ag": 2.85, "Ag–Sn": 3.03}, "neighbours": {"Mg1": "8 Ag (4 at 2.87 and 4 at 2.89 Å) and 6 Mg (2 at 3.19 and 4 at 3.37 Å)", "Mg2": "8 Ag at 2.85 Å, 5 Mg (1 at 3.19 and 4 at 3.37 Å) and 1 Sn at 3.43 Å", "Ag1": "8 Mg at 2.87 Å and 6 Ag (2 at 3.24 and 4 at 3.37 Å)", "Ag2": "8 Mg (4 at 2.85 and 4 at 2.89 Å) and 6 Ag (1 at 3.11, 1 at 3.24 and 4 at 3.37 Å)", "Ag3": "4 Mg at 2.85 Å, 4 Sn at 3.03 Å and 5 Ag (1 at 3.11 and 4 at 3.37 Å)", "Sn": "8 Ag at 3.03 Å, 4 Sn at 3.37 Å and 2 Mg at 3.43 Å"}, "lowest_mixture_of_other_formulas": [{"formula": "MgAg", "space_group": "Pm-3m", "share_of_atoms": 0.5, "formation_energy_eV_per_atom": -0.211, "structure_is_from": "the Materials Project"}, {"formula": "MgAgSn", "space_group": "F-43m", "share_of_atoms": 0.3, "formation_energy_eV_per_atom": -0.153, "structure_is_by_analogy": true}, {"formula": "MgAg3", "space_group": "Cmcm", "share_of_atoms": 0.2, "formation_energy_eV_per_atom": -0.13, "structure_is_by_analogy": true}], "energy_above_that_mixture_meV_per_atom": 38}, "notes_on_the_results": {"notes": ["The relaxed crystal is itself among the listed phases, one from Alexandria.", "No lower state came from starting with parallel spins."]}, "run_times": {"relaxation_and_ground_state": ["The learned potential PET-MAD, first guess at the structure, which DFT may not use (10 atoms): 12 s on 4 vCPUs (AMD EPYC).", "r²SCAN single point, 5 runs (10 atoms): from 9 s (256 k-points, light settings) to 18 s (256 k-points, spin-polarised, light settings) on 4 vCPUs (AMD EPYC), summing to 74 s.", "r²SCAN relaxation (10 atoms, 256 k-points, 4 steps): 9 s on 16 vCPUs (AMD EPYC).", "r²SCAN single point with band energies (10 atoms, 256 k-points, bands at 141 k-points): 12 s on 16 vCPUs (AMD EPYC).", "r²SCAN single point with density of states (10 atoms, 98 k-points, 784-point k-mesh for the density of states): 16 s on 4 vCPUs (AMD EPYC).", "r²SCAN+SOC single point with density of states (10 atoms, 98 k-points, 784-point k-mesh for the density of states): 24 s on 16 vCPUs (AMD EPYC).", "Together these used 19 vCPU-minutes."]}}